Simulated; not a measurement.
{"formula": "SrZnSi", "space_group": "P6_3/mmc", "property": "Bader charges", "method": {"name": "r²SCAN, with Bader's analysis of the density", "program": "our DFT code", "known_error": "In our tests on over 100 crystals, our DFT code's and VASP's mean charges of an element differed by 0.01 e in the median, and by about 0.3 e at most, in perchlorates, where our DFT code's match a calculation with all the electrons."}, "notes": ["A Bader charge is not an oxidation state: in a salt it's usually smaller, and in an alloy it also counts how the atoms share the space.", "Our own script averages the atoms' charges, and gives any maximum of the density on a bond between two like atoms of a non-metal or metalloid to those atoms.", "Electrons between the atoms, as in an electride, count as an atom's unless the density has a maximum there."], "caution": "The crystal's structure or ground state is in some doubt; see the notes after the results.", "structure": {"cell": {"a": 4.274, "c": 9.037}, "sites": [["Sr", "2a", 0, 0, 0], ["Zn", "2c", "1/3", "2/3", 0.25], ["Si", "2d", "1/3", "2/3", 0.75]], "relaxed_in": "r²SCAN", "starting_structure": "a calculated one from the Materials Project"}, "values": {"mean_charges_e": {"Sr": 1.39, "Zn": -0.21, "Si": -1.18}, "mean_basin_volumes_Å3": {"Sr": 19.8, "Zn": 20.8, "Si": 30.9}}, "ground_state": {"method": "r²SCAN", "program": "our DFT code", "energy_above_hull_meV_per_atom": 0, "magnetic_order": "none"}, "notes_on_the_results": {"notes": ["The remaining notes are on the crystal's structure and ground state.", "Learned potentials relaxed some other structures of this formula and put them higher, and DFT didn't calculate them, so one may still be lower."]}, "run_times": {"this_property": ["Our DFT code, r²SCAN single point with Bader charges (6 atoms, 864 k-points): 10 s on 4 vCPUs (AMD EPYC)."]}}